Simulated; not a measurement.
{"formula": "KSb", "space_group": "P2_1/c", "property": "the band gap in the modified Becke–Johnson potential, a semilocal stand-in for a hybrid", "method": {"name": "the mBJ potential, starting from the crystal as relaxed in r²SCAN+rVV10", "program": "VASP 6.6.1", "run_in": "mBJ", "in_general": "Tran and Blaha's potential (2009) is made for gaps. It is self-consistent on the ground state's structure and magnetic order, without spin–orbit coupling. In our tests against measured gaps, it erred by 0.2 eV without bias for 29 common s–p semiconductors, where r²SCAN was 0.55 too low. mBJ averaged 0.7 too low for wide-gap insulators, 0.4 for empty d shells and 1.3 for copper(I). Open d shells can be far off. VASP gives the potential and its levels, and our own scripts find the band edges.", "caveats": ["The authors of mBJ fitted its two parameters to the measured band gaps of 23 solids, and this crystal may have been among them."]}, "structure": {"cell": {"a": 7.149, "b": 6.932, "c": 13.352, "beta": 115.02}, "sites": [["K", "4e", 0.2205, 0.0992, 0.3313], ["K", "4e", 0.2403, 0.6675, 0.5325], ["Sb", "4e", 0.3175, 0.1677, 0.6217], ["Sb", "4e", 0.3207, 0.5995, 0.2869]], "relaxed_in": "r²SCAN+rVV10", "starting_structure": "a measured one from the Crystallography Open Database"}, "values": {"band_gap_in_mBJ_in_eV": 1.18, "excess_of_the_least_direct_gap_over_the_band_gap_in_mBJ_in_eV": 0}, "notes_on_the_results": {"notes": ["Band gap in mBJ, by VASP, on the structure that r²SCAN+rVV10 gave: 1.18 eV, direct, at a point near k = (0.22, 0, 0). Here k is in the reciprocal axes of the conventional cell.", "The potential's strength c, which follows from the cell's mean of |∇ρ|/ρ, is 1.22. Becke and Johnson's own potential has c = 1.", "Band gap in r²SCAN+rVV10 itself, by our DFT code in the ground state: 0.94 eV, indirect, from a point near k = (0.12, 0, 0.25) to a point near k = (0.25, 0, −0.06)."]}, "run_times": {"this_calculation": ["VASP, mBJ ground state and band-edge search (16 atoms, 36 k-points): 11 min on 16 vCPUs (AMD EPYC)."]}}